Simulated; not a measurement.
{"formula": "Y6P2TeSe3", "space_group": "C2/m", "property": "plasma frequency and Fermi velocity", "method": {"name": "r²SCAN", "program": "The DFT code and BoltzTraP2 26.3.1", "known_error": "In our tests on 28 metals, its plasma frequencies missed the measured ones by 13% in the median and were mostly too high, most of all in the magnets Fe and FeSn, at 1.7 and 2.6 times the measured."}, "notes": ["BoltzTraP2 interpolated the bands from 12178 irreducible k-points. The sums over the Fermi surface are at 300 K, without spin–orbit coupling. The plasma frequency is Drude's, unscreened. All electrons are taken to have one mean free path λ, which isn't calculated. Correlations that make electrons heavier are left out."], "values": {"plasma_frequency_eV": 2.65, "rms_fermi_velocity_1e5_m_per_s": 4.74, "resistivity_times_mean_free_path_1e-16_ohm_m2": 35.5, "lowest_plasma_frequency_eV": 1.9, "highest_plasma_frequency_eV": 3.48, "resistivity_times_mean_free_path_along_best_axis_1e-16_ohm_m2": 22.0, "resistivity_times_mean_free_path_along_worst_axis_1e-16_ohm_m2": 64.5}, "structure": {"cell": {"a": 17.898, "b": 4.089, "c": 8.269, "beta": 103.05}, "sites": [["Y", "4i", 0.1731, 0, 0.572], ["Y", "4i", 0.1752, 0, 0.1139], ["Y", "4i", 0.4889, 0, 0.7257], ["P", "4i", 0.3318, 0, 0.663], ["Te", "2a", 0, 0, 0], ["Se", "2c", 0, 0, 0.5], ["Se", "4i", 0.3384, 0, 0.1637]], "relaxed_in": "r²SCAN", "starting_structure": "a calculated one from the Alexandria database"}, "ground_state": {"method": "r²SCAN", "program": "dft", "energy_above_hull_meV_per_atom": 27, "magnetic_order": "none"}, "notes_on_the_results": {"notes": ["The plasma frequency is 3.48 eV along b, 2.32 at 15° from a and 1.90 at 15° from the normal to the ab plane, with a root mean square of 2.65. On their own k-mesh, these sums have 0.29 states per eV and atom at the Fermi level.", "The resistivity times λ is 22.0 × 10⁻¹⁶ Ω m² along b, 42.5 at 12° from a and 64.5 at 12° from the normal to the ab plane, with a harmonic mean of 35.5."]}, "run_times": {"this_property": ["r²SCAN single point with band energies, 19 runs (12 atoms, 160 k-points): from 13 s (bands at 82 k-points) to 65 s (bands at 1,740 k-points) on 16 vCPUs (AMD EPYC), summing to 13 min.", "BoltzTraP2, band interpolation and Boltzmann transport, 4 runs (12 atoms, 5 bands): from 4 s (82 irreducible k-points) to 13 s (1,453 irreducible k-points) on 4 vCPUs (AMD EPYC), summing to 27 s.", "BoltzTraP2, band interpolation and Boltzmann transport, 2 runs (12 atoms, 5 bands): 55 s (4,483 irreducible k-points) and 9.1 min (12,178 irreducible k-points) on 32 vCPUs.", "Together these used 9.0 vCPU-hours."]}}